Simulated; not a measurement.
{"formula": "La2Pd3GeSi4", "space_group": "P-4m2", "property": "plasma frequency and Fermi velocity", "method": {"name": "r²SCAN", "program": "The DFT code and BoltzTraP2 26.3.1", "known_error": "In our tests on 28 metals, its plasma frequencies missed the measured ones by 13% in the median and were mostly too high, most of all in the magnets Fe and FeSn, at 1.7 and 2.6 times the measured."}, "notes": ["BoltzTraP2 interpolated the bands from 680 irreducible k-points. The sums over the Fermi surface are at 300 K, without spin–orbit coupling. The plasma frequency is Drude's, unscreened. All electrons are taken to have one mean free path λ, which isn't calculated. Correlations that make electrons heavier are left out."], "structure": {"cell": {"a": 4.323, "c": 9.927}, "sites": [["La", "2g", 0, 0.5, 0.2544], ["Pd", "1a", 0, 0, 0], ["Pd", "2g", 0, 0.5, 0.6186], ["Ge", "1b", 0.5, 0.5, 0], ["Si", "1c", 0.5, 0.5, 0.5], ["Si", "1d", 0, 0, 0.5], ["Si", "2g", 0, 0.5, 0.8642]], "relaxed_in": "r²SCAN", "starting_structure": "a calculated one from the Alexandria database"}, "values": {"plasma_frequency_eV": 3.99, "rms_fermi_velocity_1e5_m_per_s": 5.85, "resistivity_times_mean_free_path_1e-16_ohm_m2": 19.5, "lowest_plasma_frequency_eV": 2.51, "highest_plasma_frequency_eV": 4.55, "resistivity_times_mean_free_path_along_best_axis_1e-16_ohm_m2": 15.4, "resistivity_times_mean_free_path_along_worst_axis_1e-16_ohm_m2": 41.4}, "ground_state": {"method": "r²SCAN", "program": "dft", "energy_above_hull_meV_per_atom": 52, "magnetic_order": "none"}, "notes_on_the_results": {"notes": ["The plasma frequency is 4.55 eV in the ab plane and 2.51 along c, with a root mean square of 3.99. On their own k-mesh, these sums have 0.33 states per eV and atom at the Fermi level.", "The resistivity times λ is 15.4 × 10⁻¹⁶ Ω m² in the ab plane and 41.4 along c, with a harmonic mean of 19.5."]}, "run_times": {"this_property": ["r²SCAN single point with band energies (10 atoms, 256 k-points, bands at 50 k-points): 25 s on 4 vCPUs (AMD EPYC).", "r²SCAN single point with band energies, 6 runs (10 atoms, 256 k-points): from 13 s (bands at 126 k-points) to 27 s (bands at 320 k-points) on 16 vCPUs (AMD EPYC), summing to 2.1 min.", "BoltzTraP2, band interpolation and Boltzmann transport, 4 runs (10 atoms, 5 bands): from 3 s (50 irreducible k-points) to 6 s (680 irreducible k-points) on 4 vCPUs (AMD EPYC), summing to 16 s.", "Together these used 37 vCPU-minutes."]}}